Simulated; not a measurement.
{"formula": "Ag3Au4Ge", "space_group": "I4/mmm", "property": "electric field gradients and quadrupole couplings", "method": {"name": "r²SCAN", "program": "dft", "known_error": "These runs use's own PAW data, which differ from the ground state's."}, "notes": ["The gradients are for atoms at rest. Vzz is the tensor's principal value of largest size. A coupling is the size of eQVzz/h, for the isotope's tabulated quadrupole moment Q (Stone, IAEA, INDC(NDS)-0833, 2021). A site's number counts its element's sites in the structure's order.", "Spin–orbit coupling is left out, which can move the gradients at and beside Au. In our tests it moved some heavy elements' by next to nothing, and Bi's in Bi₂Se₃ by over half."], "caution": "Some of these results are doubtful; see the notes after them.", "values": {"sites": {"Ag1": {"Vzz_1e21_V_per_m2": -4.08, "asymmetry": 0.0}, "Ag2": {"Vzz_1e21_V_per_m2": -0.77, "asymmetry": 0.0}, "Au": {"Vzz_1e21_V_per_m2": -6.21, "asymmetry": 0.96, "Vzz_axis": "at right angles to c", "isotope": "197Au", "quadrupole_coupling_size_MHz": 82.2, "highest_NQR_line_MHz": 47.0}, "Ge": {"Vzz_1e21_V_per_m2": 2.8, "asymmetry": 0.0, "isotope": "73Ge", "quadrupole_coupling_size_MHz": 13.3, "highest_NQR_line_MHz": 2.22}}}, "structure": {"cell": {"a": 4.197, "c": 15.866}, "sites": [["Ag", "2a", 0, 0, 0], ["Ag", "4e", 0, 0, 0.2487], ["Au", "8g", 0, 0.5, 0.124], ["Ge", "2b", 0, 0, 0.5]], "relaxed_in": "r²SCAN", "starting_structure": "a calculated one from the Alexandria database"}, "ground_state": {"method": "r²SCAN", "program": "dft", "energy_above_hull_meV_per_atom": 84, "magnetic_order": "none"}, "notes_on_the_results": {"notes": ["By Löwdin's projections in the DFT code, Au's d orbitals hold 9.75 electrons, and dxy + dx²−y² − (dxz + dyz)/2 − dz² is −0.02, with z along the axis of Vzz. These counts move charge from anions to cations, so they compare only between sites with like neighbours, and to about 0.03 electron. A positive imbalance makes Vzz more positive, but uneven p orbitals, which aren't counted, often outweigh it.", "The gradient at Au is less sure than the known error says. Those of linear gold(I) were 11 to 38% too small, and those of square-planar gold(III) up to 1.9 mm/s off, most of all where the measured one is near zero.", "At Ag1, Ag2 and Ge, a coarser mesh of k-points may change the gradient by up to a quarter, or by 0.04 × 10²¹ V/m² where it is small.", "Where the asymmetry is near 1, Vzz's sign and axis say little."]}, "run_times": {"this_property": ["r²SCAN single point with electric field gradients (8 atoms, 3,087 k-points): 40 s on 4 vCPUs (Intel Xeon).", "r²SCAN single point with electric field gradients on a coarser k-mesh as a check (8 atoms, 1,600 k-points): 2.6 min on 4 vCPUs (Intel Xeon).", "r²SCAN single point (8 atoms, 800 k-points): 35 s on 4 vCPUs (Intel Xeon).", "Together these used 15 vCPU-minutes."]}}